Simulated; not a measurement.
{"series": "dissociative adsorption, as the site's atoms change (reaction: SiH₄(g) → SiH₃* + H*; crystal: Si₀.₅Ge₀.₅; face: (001)-2×1; cover of the other sites: none; site: the two atoms of one dimer; strain: that of growth on Si)", "what_changes": "the site's atoms", "about": "These values are gathered from the members' own records, and the series may have further members that aren't given here. A pair of members is compared in the methods that have both. The methods disagree on it if two put it in opposite orders, each by more than any stated margin, and it's otherwise too close to tell if one is within that margin. Signs are counted likewise. A percentage is null where the mean size is within the margin. Agreement between methods doesn't show that they're right.", "quantities": [{"quantity": "the barrier from the lowest earlier minimum on the surface to the saddle, in eV", "methods_and_checks": ["Plane-wave PAW DFT on slabs in the DFT code, with no zero-point terms. A learned potential proposed the structures, r²SCAN+rVV10 converged them, and any other method is a single point on those. This sort of step missed our check against measurements. Against 3 measured activation energies of hydrides' and HCl's sticking on Si(001) and Ge(001), with zero-point terms added and the lowest of our mechanisms for each, r²SCAN+rVV10 was off by 0.33 eV on average (98% of their mean size), and too low in each. On the same structures the error was 0.26 eV (77%) in HSE06-D3(BJ), 0.21 eV (62%) in rev-vdW-DF2, 0.19 eV (57%) in RPBE. An apparent activation energy of sticking is only a rough measure of the saddle's energy from the gas. RPBE has no dispersion term, so can put a state that dispersion binds, as it does a large adsorbed molecule, far too high. The methods' agreement is therefore also counted without it."], "members": [{"member": "at the two atoms of one dimer (bare Ge and bare Ge)", "r²SCAN+rVV10": 0.59, "HSE06-D3(BJ)": 0.67, "rev-vdW-DF2": 0.72, "RPBE": 0.75}, {"member": "at the two atoms of one dimer (bare Si and bare Ge)", "note": "Its value was withheld."}, {"member": "at the two atoms of one dimer (bare Si and bare Si)", "r²SCAN+rVV10": 0.42, "HSE06-D3(BJ)": 0.5, "rev-vdW-DF2": 0.5, "RPBE": 0.27}], "agreement": {"margin": 0.03, "all methods but RPBE": {"on_each_member's_sign": {"agree": 2, "disagree": 0}, "on_each_pair's_order": {"agree": 1, "disagree": 0}}, "all methods": {"on_each_member's_sign": {"agree": 2, "disagree": 0}, "on_each_pair's_order": {"agree": 1, "disagree": 0}}, "HSE06-D3(BJ) against r²SCAN+rVV10": {"on_each_member's_sign": {"agree": 2, "disagree": 0}, "on_each_pair's_order": {"agree": 1, "disagree": 0}, "mean_difference": 0.08, "mean_absolute_difference_as_percent_of_the_mean_size": 15.8, "mean_absolute_difference_in_changes_between_members_as_percent_of_their_mean_size": 0.0}, "rev-vdW-DF2 against r²SCAN+rVV10": {"on_each_member's_sign": {"agree": 2, "disagree": 0}, "on_each_pair's_order": {"agree": 1, "disagree": 0}, "mean_difference": 0.105, "mean_absolute_difference_as_percent_of_the_mean_size": 20.8, "mean_absolute_difference_in_changes_between_members_as_percent_of_their_mean_size": 29.4}, "RPBE against r²SCAN+rVV10": {"on_each_member's_sign": {"agree": 2, "disagree": 0}, "on_each_pair's_order": {"agree": 1, "disagree": 0}, "mean_difference": 0.005, "mean_absolute_difference_as_percent_of_the_mean_size": 30.7, "mean_absolute_difference_in_changes_between_members_as_percent_of_their_mean_size": 182.4}}}, {"quantity": "the largest rise on the whole way from the reactants to the products, any desorption included, in eV", "methods_and_checks": ["Plane-wave PAW DFT on slabs in the DFT code, with no zero-point terms. A learned potential proposed the structures, r²SCAN+rVV10 converged them, and any other method is a single point on those. This sort of step missed our check against measurements. Against 3 measured activation energies of hydrides' and HCl's sticking on Si(001) and Ge(001), with zero-point terms added and the lowest of our mechanisms for each, r²SCAN+rVV10 was off by 0.33 eV on average (98% of their mean size), and too low in each. On the same structures the error was 0.26 eV (77%) in HSE06-D3(BJ), 0.21 eV (62%) in rev-vdW-DF2, 0.19 eV (57%) in RPBE. An apparent activation energy of sticking is only a rough measure of the saddle's energy from the gas. RPBE has no dispersion term, so can put a state that dispersion binds, as it does a large adsorbed molecule, far too high. The methods' agreement is therefore also counted without it."], "members": [{"member": "at the two atoms of one dimer (bare Ge and bare Ge)", "r²SCAN+rVV10": 0.59, "HSE06-D3(BJ)": 0.67, "rev-vdW-DF2": 0.72, "RPBE": 0.83}, {"member": "at the two atoms of one dimer (bare Si and bare Ge)", "note": "Its value was withheld."}, {"member": "at the two atoms of one dimer (bare Si and bare Si)", "r²SCAN+rVV10": 0.42, "HSE06-D3(BJ)": 0.5, "rev-vdW-DF2": 0.5, "RPBE": 0.42}], "agreement": {"margin": 0.03, "all methods but RPBE": {"on_each_member's_sign": {"agree": 2, "disagree": 0}, "on_each_pair's_order": {"agree": 1, "disagree": 0}}, "all methods": {"on_each_member's_sign": {"agree": 2, "disagree": 0}, "on_each_pair's_order": {"agree": 1, "disagree": 0}}, "HSE06-D3(BJ) against r²SCAN+rVV10": {"on_each_member's_sign": {"agree": 2, "disagree": 0}, "on_each_pair's_order": {"agree": 1, "disagree": 0}, "mean_difference": 0.08, "mean_absolute_difference_as_percent_of_the_mean_size": 15.8, "mean_absolute_difference_in_changes_between_members_as_percent_of_their_mean_size": 0.0}, "rev-vdW-DF2 against r²SCAN+rVV10": {"on_each_member's_sign": {"agree": 2, "disagree": 0}, "on_each_pair's_order": {"agree": 1, "disagree": 0}, "mean_difference": 0.105, "mean_absolute_difference_as_percent_of_the_mean_size": 20.8, "mean_absolute_difference_in_changes_between_members_as_percent_of_their_mean_size": 29.4}, "RPBE against r²SCAN+rVV10": {"on_each_member's_sign": {"agree": 2, "disagree": 0}, "on_each_pair's_order": {"agree": 1, "disagree": 0}, "mean_difference": 0.12, "mean_absolute_difference_as_percent_of_the_mean_size": 23.8, "mean_absolute_difference_in_changes_between_members_as_percent_of_their_mean_size": 141.2}}}, {"quantity": "the saddle's energy from the gas, in eV", "methods_and_checks": ["Plane-wave PAW DFT on slabs in the DFT code, with no zero-point terms. A learned potential proposed the structures, r²SCAN+rVV10 converged them, and any other method is a single point on those. This sort of step missed our check against measurements. Against 3 measured activation energies of hydrides' and HCl's sticking on Si(001) and Ge(001), with zero-point terms added and the lowest of our mechanisms for each, r²SCAN+rVV10 was off by 0.33 eV on average (98% of their mean size), and too low in each. On the same structures the error was 0.26 eV (77%) in HSE06-D3(BJ), 0.21 eV (62%) in rev-vdW-DF2, 0.19 eV (57%) in RPBE. An apparent activation energy of sticking is only a rough measure of the saddle's energy from the gas. RPBE has no dispersion term, so can put a state that dispersion binds, as it does a large adsorbed molecule, far too high. The methods' agreement is therefore also counted without it."], "members": [{"member": "at the two atoms of one dimer (bare Ge and bare Ge)", "r²SCAN+rVV10": 0.25, "HSE06-D3(BJ)": 0.25, "rev-vdW-DF2": 0.45, "RPBE": 0.83}, {"member": "at the two atoms of one dimer (bare Si and bare Ge)", "note": "Its value was withheld."}, {"member": "at the two atoms of one dimer (bare Si and bare Si)", "r²SCAN+rVV10": -0.09, "HSE06-D3(BJ)": -0.14, "rev-vdW-DF2": 0.07, "RPBE": 0.42}], "agreement": {"margin": 0.03, "all methods but RPBE": {"on_each_member's_sign": {"agree": 1, "disagree": 1}, "on_each_pair's_order": {"agree": 1, "disagree": 0}}, "all methods": {"on_each_member's_sign": {"agree": 1, "disagree": 1}, "on_each_pair's_order": {"agree": 1, "disagree": 0}}, "HSE06-D3(BJ) against r²SCAN+rVV10": {"on_each_member's_sign": {"agree": 2, "disagree": 0}, "on_each_pair's_order": {"agree": 1, "disagree": 0}, "mean_difference": -0.025, "mean_absolute_difference_as_percent_of_the_mean_size": 14.7, "mean_absolute_difference_in_changes_between_members_as_percent_of_their_mean_size": 14.7}, "rev-vdW-DF2 against r²SCAN+rVV10": {"on_each_member's_sign": {"agree": 1, "disagree": 1}, "on_each_pair's_order": {"agree": 1, "disagree": 0}, "mean_difference": 0.18, "mean_absolute_difference_as_percent_of_the_mean_size": 105.9, "mean_absolute_difference_in_changes_between_members_as_percent_of_their_mean_size": 11.8}, "RPBE against r²SCAN+rVV10": {"on_each_member's_sign": {"agree": 1, "disagree": 1}, "on_each_pair's_order": {"agree": 1, "disagree": 0}, "mean_difference": 0.545, "mean_absolute_difference_as_percent_of_the_mean_size": 320.6, "mean_absolute_difference_in_changes_between_members_as_percent_of_their_mean_size": 20.6}}}, {"quantity": "the adsorption energy, in eV", "methods_and_checks": ["Plane-wave PAW DFT on slabs in the DFT code, with no zero-point terms. A learned potential proposed the structures, r²SCAN+rVV10 converged them, and any other method is a single point on those. This sort of step missed our check against measurements. Against 3 measured activation energies of hydrides' and HCl's sticking on Si(001) and Ge(001), with zero-point terms added and the lowest of our mechanisms for each, r²SCAN+rVV10 was off by 0.33 eV on average (98% of their mean size), and too low in each. On the same structures the error was 0.26 eV (77%) in HSE06-D3(BJ), 0.21 eV (62%) in rev-vdW-DF2, 0.19 eV (57%) in RPBE. An apparent activation energy of sticking is only a rough measure of the saddle's energy from the gas. RPBE has no dispersion term, so can put a state that dispersion binds, as it does a large adsorbed molecule, far too high. The methods' agreement is therefore also counted without it."], "members": [{"member": "at the two atoms of one dimer (bare Ge and bare Ge)", "r²SCAN+rVV10": -0.34, "HSE06-D3(BJ)": -0.42, "rev-vdW-DF2": -0.27, "RPBE": 0.09}, {"member": "at the two atoms of one dimer (bare Si and bare Ge)", "note": "Its own record lists a doubt. Its reaction energy is for the product in which SiH₃ goes to the Ge atom and H to the Si atom, and its other values are for a path on which SiH₃ goes to the Si atom and H to the Ge atom.", "r²SCAN+rVV10": -0.46, "HSE06-D3(BJ)": -0.57, "rev-vdW-DF2": -0.39, "RPBE": 0.12}, {"member": "at the two atoms of one dimer (bare Si and bare Si)", "r²SCAN+rVV10": -0.51, "HSE06-D3(BJ)": -0.64, "rev-vdW-DF2": -0.43, "RPBE": 0.15}], "agreement": {"margin": 0.03, "all methods but RPBE": {"on_each_member's_sign": {"agree": 3, "disagree": 0}, "on_each_pair's_order": {"agree": 3, "disagree": 0}}, "all methods": {"on_each_member's_sign": {"agree": 0, "disagree": 3}, "on_each_pair's_order": {"agree": 0, "disagree": 1, "too_close_to_tell": 2}}, "HSE06-D3(BJ) against r²SCAN+rVV10": {"on_each_member's_sign": {"agree": 3, "disagree": 0}, "on_each_pair's_order": {"agree": 3, "disagree": 0}, "mean_difference": -0.107, "mean_absolute_difference_as_percent_of_the_mean_size": 24.4, "mean_absolute_difference_in_changes_between_members_as_percent_of_their_mean_size": 29.4}, "rev-vdW-DF2 against r²SCAN+rVV10": {"on_each_member's_sign": {"agree": 3, "disagree": 0}, "on_each_pair's_order": {"agree": 3, "disagree": 0}, "mean_difference": 0.0733, "mean_absolute_difference_as_percent_of_the_mean_size": 16.8, "mean_absolute_difference_in_changes_between_members_as_percent_of_their_mean_size": 5.9}, "RPBE against r²SCAN+rVV10": {"on_each_member's_sign": {"agree": 0, "disagree": 3}, "on_each_pair's_order": {"agree": 0, "disagree": 1, "too_close_to_tell": 2}, "mean_difference": 0.557, "mean_absolute_difference_as_percent_of_the_mean_size": 127.5, "mean_absolute_difference_in_changes_between_members_as_percent_of_their_mean_size": 135.3}}}, {"quantity": "the reaction energy, in eV", "methods_and_checks": ["Plane-wave PAW DFT on slabs in the DFT code, with no zero-point terms. A learned potential proposed the structures, r²SCAN+rVV10 converged them, and any other method is a single point on those. This sort of step missed our check against measurements. Against 3 measured activation energies of hydrides' and HCl's sticking on Si(001) and Ge(001), with zero-point terms added and the lowest of our mechanisms for each, r²SCAN+rVV10 was off by 0.33 eV on average (98% of their mean size), and too low in each. On the same structures the error was 0.26 eV (77%) in HSE06-D3(BJ), 0.21 eV (62%) in rev-vdW-DF2, 0.19 eV (57%) in RPBE. An apparent activation energy of sticking is only a rough measure of the saddle's energy from the gas. RPBE has no dispersion term, so can put a state that dispersion binds, as it does a large adsorbed molecule, far too high. The methods' agreement is therefore also counted without it."], "members": [{"member": "at the two atoms of one dimer (bare Ge and bare Ge)", "r²SCAN+rVV10": -1.53, "HSE06-D3(BJ)": -1.6, "rev-vdW-DF2": -1.16, "RPBE": -0.8}, {"member": "at the two atoms of one dimer (bare Si and bare Ge)", "note": "Its own record lists a doubt. Its reaction energy is for the product in which SiH₃ goes to the Ge atom and H to the Si atom, and its other values are for a path on which SiH₃ goes to the Si atom and H to the Ge atom.", "r²SCAN+rVV10": -1.86, "HSE06-D3(BJ)": -1.93, "rev-vdW-DF2": -1.52, "RPBE": -1.16}, {"member": "at the two atoms of one dimer (bare Si and bare Si)", "r²SCAN+rVV10": -2.18, "HSE06-D3(BJ)": -2.23, "rev-vdW-DF2": -1.9, "RPBE": -1.56}], "agreement": {"margin": 0.03, "all methods but RPBE": {"on_each_member's_sign": {"agree": 3, "disagree": 0}, "on_each_pair's_order": {"agree": 3, "disagree": 0}}, "all methods": {"on_each_member's_sign": {"agree": 3, "disagree": 0}, "on_each_pair's_order": {"agree": 3, "disagree": 0}}, "HSE06-D3(BJ) against r²SCAN+rVV10": {"on_each_member's_sign": {"agree": 3, "disagree": 0}, "on_each_pair's_order": {"agree": 3, "disagree": 0}, "mean_difference": -0.0633, "mean_absolute_difference_as_percent_of_the_mean_size": 3.4, "mean_absolute_difference_in_changes_between_members_as_percent_of_their_mean_size": 3.1}, "rev-vdW-DF2 against r²SCAN+rVV10": {"on_each_member's_sign": {"agree": 3, "disagree": 0}, "on_each_pair's_order": {"agree": 3, "disagree": 0}, "mean_difference": 0.33, "mean_absolute_difference_as_percent_of_the_mean_size": 17.8, "mean_absolute_difference_in_changes_between_members_as_percent_of_their_mean_size": 13.8}, "RPBE against r²SCAN+rVV10": {"on_each_member's_sign": {"agree": 3, "disagree": 0}, "on_each_pair's_order": {"agree": 3, "disagree": 0}, "mean_difference": 0.683, "mean_absolute_difference_as_percent_of_the_mean_size": 36.8, "mean_absolute_difference_in_changes_between_members_as_percent_of_their_mean_size": 16.9}}}]}